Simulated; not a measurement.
{"formula": "K4GeO4", "space_group": "P2_1/c", "property": "band gap", "method": {"name": "HSE06, without phonons or spin–orbit coupling, but for the values that name the coupling", "program": "dft", "known_error": "In our tests on crystals other than halides to which it gave 4 to 6 eV, HSE06 missed 14 measured band gaps by 0.4 eV on average, nearly always too narrow, and 28 edges of absorption by as much, either way."}, "notes": ["HSE06's band edges were sought on its k-mesh, at points where the ground state's bands lie at or near their edges, and where its own levels pointed to a narrower gap. So a place that symmetry doesn't fix is usually taken from those bands, and is only rough.", "Coordinates of k are in the reciprocal axes of the conventional cell."], "values": {"band_gap_eV": 4.53, "gap_type": "indirect", "valence_top_at": "near k = (0.5, 0.43, 0)", "conduction_bottom_at": "Γ", "least_direct_gap_eV": 4.56, "least_direct_gap_at": "Γ", "band_gap_with_spin_orbit_eV": 4.53}, "structure": {"cell": {"a": 10.436, "b": 6.548, "c": 10.475, "beta": 111.76}, "sites": [["K", "4e", 0.0599, 0.0903, 0.197], ["K", "4e", 0.1627, 0.6057, 0.0831], ["K", "4e", 0.3672, 0.6708, 0.8884], ["K", "4e", 0.4298, 0.1999, 0.7977], ["Ge", "4e", 0.2415, 0.1341, 0.9903], ["O", "4e", 0.0784, 0.2602, 0.4673], ["O", "4e", 0.2227, 0.4981, 0.3369], ["O", "4e", 0.3039, 0.5315, 0.6357], ["O", "4e", 0.362, 0.1619, 0.5186]], "relaxed_in": "r²SCAN", "starting_structure": "a measured one from the Crystallography Open Database"}, "ground_state": {"method": "r²SCAN", "program": "dft", "energy_above_hull_meV_per_atom": 0, "band_gap_eV": 3.51, "magnetic_order": "none"}, "notes_on_the_results": {"notes": ["Spin–orbit coupling doesn't change the gap in r²SCAN on this structure, and so is taken not to change HSE06's."]}, "run_times": {"this_property": ["HSE06 single point with band energies (36 atoms, 12 k-points, bands at 7 k-points): 26 s on 32 vCPUs (AMD EPYC).", "r²SCAN+SOC single point with band energies (36 atoms, 18 k-points, with a search for the band edges over many further k-points): 40 s on 16 vCPUs (Intel Xeon).", "Together these used 25 vCPU-minutes.", "Of these, the runs added for a study of the band edges with spin–orbit coupling (methods run: r²SCAN+SOC) used 11 vCPU-minutes.", "A calculation may also rest on runs that weren't added for it."]}}